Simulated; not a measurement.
{"series": "Core levels after adsorption of Si2H6 on bare silicides and aluminides", "what_changes": "the compound", "about": "These values are gathered from the members' own records, and the series may have further members that aren't given here. A pair of members is compared in the methods that have both. The methods disagree on it if two put it in opposite orders, each by more than any stated margin, and it's otherwise too close to tell if one is within that margin. Signs are counted likewise. A percentage is null where the mean size is within the margin. Agreement between methods doesn't show that they're right.", "quantities": [{"quantity": "Si 2p3/2 binding energy from the Fermi level, in eV", "methods_and_checks": ["Plane-wave PAW DFT in VASP 6.6.1, as the difference of total energies with and without a core hole, corrected on a surface for the hole's periodic images. Each functional takes the same structure, which r²SCAN+rVV10 in our DFT code relaxed, mostly from a learned potential's proposal. Each element's binding energies are tied to one measured line, so the functionals' agreement on their size shows little, and it's their changes between members that test them. The runs have a frozen core, and on our test molecules r²SCAN's 2p shifts of Al, Si, P and S were on average 6 to 7% larger than all-electron PySCF's, by up to 0.6 eV, and some metals' were off by as large a share or more. A small shift whose initial- and final-state parts nearly cancel can be off by a larger one. A member with unlike atoms of an element gives the sort that its note names. Unless the quantity names an element, that atom can be of another element from one member to the next, as the one that binds comes first. Outside metals each face has its own zero, its vacuum level, so a change of binding energy between faces includes that of their potentials, and spectra wouldn't show it as it stands. Members can differ in their site and coverage, and their own records have the known errors."], "members": [{"member": "bare C54-TiSi₂(001)", "note": "2p3/2 of Si in Si2H6, bonded to 3 H, and to 2 Si and 2 Ti of the surface; its own record has a doubt; its sort is unchecked against measurements", "r²SCAN": 99.81, "RPBE": 99.84, "PBEsol": 99.9}, {"member": "bare NiSi(010), in the setting Pnma, whose b is the shortest axis", "note": "2p3/2 of Si in Si2H6, bonded to 3 H, and to 2 Ni of the surface; its sort is unchecked against measurements", "r²SCAN": 99.86, "RPBE": 99.9, "PBEsol": 99.93}, {"member": "bare NiAl(110)", "note": "2p3/2 of Si in Si2H6, bonded to 3 H, and to 2 Ni of the surface; its own record has a doubt; its sort is unchecked against measurements", "r²SCAN": 99.86, "RPBE": 99.9, "PBEsol": 99.93}], "agreement": {"margin": 0.1, "all methods": {"on_each_member's_sign": {"agree": 3, "disagree": 0}, "on_each_pair's_order": {"agree": 0, "disagree": 0, "too_close_to_tell": 3}}, "RPBE against r²SCAN": {"on_each_member's_sign": {"agree": 3, "disagree": 0}, "on_each_pair's_order": {"agree": 0, "disagree": 0, "too_close_to_tell": 3}, "mean_difference": 0.0367, "mean_absolute_difference_as_percent_of_the_mean_size": 0.0, "mean_absolute_difference_in_changes_between_members_as_percent_of_their_mean_size": null}, "PBEsol against r²SCAN": {"on_each_member's_sign": {"agree": 3, "disagree": 0}, "on_each_pair's_order": {"agree": 0, "disagree": 0, "too_close_to_tell": 3}, "mean_difference": 0.0767, "mean_absolute_difference_as_percent_of_the_mean_size": 0.1, "mean_absolute_difference_in_changes_between_members_as_percent_of_their_mean_size": null}}}, {"quantity": "shift from free Si2H6's Si bonded to 3 H and Si, in eV", "methods_and_checks": ["Plane-wave PAW DFT in VASP 6.6.1, as the difference of total energies with and without a core hole, corrected on a surface for the hole's periodic images. Each functional takes the same structure, which r²SCAN+rVV10 in our DFT code relaxed, mostly from a learned potential's proposal. Each element's binding energies are tied to one measured line, so the functionals' agreement on their size shows little, and it's their changes between members that test them. The runs have a frozen core, and on our test molecules r²SCAN's 2p shifts of Al, Si, P and S were on average 6 to 7% larger than all-electron PySCF's, by up to 0.6 eV, and some metals' were off by as large a share or more. A small shift whose initial- and final-state parts nearly cancel can be off by a larger one. A member with unlike atoms of an element gives the sort that its note names. Unless the quantity names an element, that atom can be of another element from one member to the next, as the one that binds comes first. Outside metals each face has its own zero, its vacuum level, so a change of binding energy between faces includes that of their potentials, and spectra wouldn't show it as it stands. Members can differ in their site and coverage, and their own records have the known errors."], "members": [{"member": "bare C54-TiSi₂(001)", "note": "2p3/2 of Si in Si2H6, bonded to 3 H, and to 2 Si and 2 Ti of the surface; counted from free Si2H6's Si bonded to 3 H and Si; its own record has a doubt; its sort is unchecked against measurements", "r²SCAN": -3.01, "RPBE": -3.07, "PBEsol": -2.88}, {"member": "bare NiSi(010), in the setting Pnma, whose b is the shortest axis", "note": "2p3/2 of Si in Si2H6, bonded to 3 H, and to 2 Ni of the surface; counted from free Si2H6's Si bonded to 3 H and Si; its sort is unchecked against measurements", "r²SCAN": -2.0, "RPBE": -2.13, "PBEsol": -1.96}, {"member": "bare NiAl(110)", "note": "2p3/2 of Si in Si2H6, bonded to 3 H, and to 2 Ni of the surface; counted from free Si2H6's Si bonded to 3 H and Si; its own record has a doubt; its sort is unchecked against measurements", "r²SCAN": -1.9, "RPBE": -2.06, "PBEsol": -1.88}], "agreement": {"margin": 0.1, "all methods": {"on_each_member's_sign": {"agree": 3, "disagree": 0}, "on_each_pair's_order": {"agree": 2, "disagree": 0, "too_close_to_tell": 1}}, "RPBE against r²SCAN": {"on_each_member's_sign": {"agree": 3, "disagree": 0}, "on_each_pair's_order": {"agree": 2, "disagree": 0, "too_close_to_tell": 1}, "mean_difference": -0.117, "mean_absolute_difference_as_percent_of_the_mean_size": 5.1, "mean_absolute_difference_in_changes_between_members_as_percent_of_their_mean_size": 9.0}, "PBEsol against r²SCAN": {"on_each_member's_sign": {"agree": 3, "disagree": 0}, "on_each_pair's_order": {"agree": 2, "disagree": 0, "too_close_to_tell": 1}, "mean_difference": 0.0633, "mean_absolute_difference_as_percent_of_the_mean_size": 2.7, "mean_absolute_difference_in_changes_between_members_as_percent_of_their_mean_size": 9.9}}}, {"quantity": "shift from the substrate's own line, of a surface atom that the species has changed, in eV", "methods_and_checks": ["Plane-wave PAW DFT in VASP 6.6.1, as the difference of total energies with and without a core hole, corrected on a surface for the hole's periodic images. Each functional takes the same structure, which r²SCAN+rVV10 in our DFT code relaxed, mostly from a learned potential's proposal. Each element's binding energies are tied to one measured line, so the functionals' agreement on their size shows little, and it's their changes between members that test them. The runs have a frozen core, and on our test molecules r²SCAN's 2p shifts of Al, Si, P and S were on average 6 to 7% larger than all-electron PySCF's, by up to 0.6 eV, and some metals' were off by as large a share or more. A small shift whose initial- and final-state parts nearly cancel can be off by a larger one. A member with unlike atoms of an element gives the sort that its note names. Unless the quantity names an element, that atom can be of another element from one member to the next, as the one that binds comes first. Outside metals each face has its own zero, its vacuum level, so a change of binding energy between faces includes that of their potentials, and spectra wouldn't show it as it stands. Members can differ in their site and coverage, and their own records have the known errors."], "members": [{"member": "bare C54-TiSi₂(001)", "note": "2p3/2 of surface Ti bonded to H and 8 Si, and to Si of the species; its own record has a doubt; its sort is unchecked against measurements", "r²SCAN": 0.55, "RPBE": 0.5, "PBEsol": 0.48}, {"member": "bare NiSi(010), in the setting Pnma, whose b is the shortest axis", "note": "2p3/2 of surface Ni bonded to H and 4 Si, and to Si of the species; its sort is unchecked against measurements", "r²SCAN": -0.27, "RPBE": -0.25, "PBEsol": -0.24}, {"member": "bare NiAl(110)", "note": "2p3/2 of surface Ni bonded to 6 Al and 4 Ni, and to 2 Si of the species; its own record has a doubt; its sort is unchecked against measurements", "r²SCAN": 0.63, "RPBE": 0.57, "PBEsol": 0.55}], "agreement": {"margin": 0.1, "all methods": {"on_each_member's_sign": {"agree": 3, "disagree": 0}, "on_each_pair's_order": {"agree": 2, "disagree": 0, "too_close_to_tell": 1}}, "RPBE against r²SCAN": {"on_each_member's_sign": {"agree": 3, "disagree": 0}, "on_each_pair's_order": {"agree": 2, "disagree": 0, "too_close_to_tell": 1}, "mean_difference": -0.03, "mean_absolute_difference_as_percent_of_the_mean_size": 9.0, "mean_absolute_difference_in_changes_between_members_as_percent_of_their_mean_size": 8.9}, "PBEsol against r²SCAN": {"on_each_member's_sign": {"agree": 3, "disagree": 0}, "on_each_pair's_order": {"agree": 2, "disagree": 0, "too_close_to_tell": 1}, "mean_difference": -0.04, "mean_absolute_difference_as_percent_of_the_mean_size": 12.4, "mean_absolute_difference_in_changes_between_members_as_percent_of_their_mean_size": 12.2}}}]}